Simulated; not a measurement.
{"formula": "NiS2", "space_group": "Pa-3", "property": "band gap", "method": {"name": "HSE06, without phonons or spin–orbit coupling", "program": "dft", "known_error": "In our tests on 44 magnetic insulators of 3d metals, HSE06 missed the measured gap, mostly an edge of absorption, by 0.7 eV on average, and was usually too wide."}, "notes": ["Whether the gap is direct is judged in the zone of the magnetic cell, which is twice as large as the crystal's primitive cell and folds its bands.", "HSE06 can open a false gap in a magnetic chalcogenide, pnictide or intermetallic compound of V, Cr, Fe, Co or Ni that is really a metal, or make a real gap far too wide: in one of our tests three times the measured one.", "The remaining notes are on the crystal's structure and ground state.", "r²SCAN's large moments can open a gap in a chalcogenide or pnictide of Fe, Co or Ni that is really a metal, as FeSe is, though a real gap may also be over twice as wide.", "r²SCAN can choose the wrong magnetic order, or give one to a crystal that really has none."], "caution": "The crystal's structure or ground state is in some doubt; see the notes after the results.", "structure": {"cell": {"a": 5.695}, "sites": [["Ni", "4a", 0, 0, 0], ["S", "8c", 0.3953, 0.3953, 0.3953]], "relaxed_in": "r²SCAN", "starting_structure": "a measured one from the Crystallography Open Database"}, "values": {"band_gap_eV": 2.25, "gap_type": "indirect", "least_direct_gap_eV": 2.49}, "measured": ["The measured band gap is 0.3 eV, at room temperature, from optical studies, taken here to be of the form with space group Pa-3 (quoted by Krishnakumar and Sarma, arXiv:cond-mat/0308340, 2003).", "A measured gap includes the effects of vibrations and of spin–orbit coupling, which usually narrow it, and an optical one is lower again by the exciton's binding. Where the gap is indirect, a value that isn't said to be direct or indirect may be the lowest direct gap.", "Measured: band gap 0.3 eV (pyrite).", "Measured: band gap 0.3 eV (vaesite, 300 K, approximate value)."], "ground_state": {"method": "r²SCAN", "program": "dft", "energy_above_hull_meV_per_atom": 0, "band_gap_eV": 0.55, "magnetic_order": "antiferromagnetic"}, "notes_on_the_results": {"notes": ["The remaining notes are on the crystal's structure and ground state.", "Learned potentials relaxed some other structures of this formula and put them higher, and DFT didn't calculate them, so one may still be lower."]}, "run_times": {"this_property": ["HSE06 single point with band energies (24 atoms, 3×3×3 k-mesh, bands at 4 k-points, spin-polarised): 3.5 min on 16 vCPUs (AMD EPYC)."]}}